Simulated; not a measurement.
{"material": "amorphous Ba₃₁Si₃₀Al₂₆Mg₁₃ oxide", "family": "silicate glasses and oxynitrides", "design": {"base": "Al", "second": "Si", "second_percent": 30, "third": "Ba", "third_percent": 31, "fourth": "Mg", "fourth_percent": 13, "nitrogen": 0}, "nominal_atomic_percent": {"Al": 10.7, "Ba": 12.76, "Mg": 5.35, "O": 58.85, "Si": 12.35}, "method": "One cell of this glass, which learned potentials quenched from the melt and DFT then relaxed. One cell's values scatter about the glass's. Springs kept the hot anions from pairing. So fast a quench leaves more disorder than a real glass has, and the composition may really crystallise or unmix. VASP then calculated the cells in r²SCAN+rVV10 at one k-point, without spin. A cell counts as relaxed if no force is over 0.15 eV/Å. A learned potential proposes how the ions follow a strain or a field, and directions in which it slides are pinned. That can leave one cell's modulus a fifth too high. The moduli are Voigt's averages, an upper bound. Neighbours are counted within 1.32 times the cation's usual distance to its three nearest anions, and their means are over the cations. The mean bond length averages each kind of bond's median. The formation energy is from the elements' crystals and molecules, whose runs had their own cutoff and k-meshes, with no correction. The electrons' responses are plain r²SCAN's. The spectrum is of independent electrons on a finer mesh, with the empty bands raised by HSE06's shift. Tauc's line is fitted where α is 30,000 to 200,000 per cm, and no gap is given where it ends well below the cells' lowest transitions. The index is at 633 nm, from ε∞ in a finite field, with that spectrum's dispersion.", "check_against_measurements": {"summary": "Against measurements on dense films and bulk glasses of oxides and oxynitrides, this method's mean error, and its root-mean-square error in a change, were: density 1% low and 5% (45 cases); Young's modulus 18% low and 21% (29 cases); index 1% high and 3% (34 cases); dielectric constant κ 3% low and 37% (76 cases); Tauc gap 13% low and 23% (31 cases, and 1 with no value). Over amorphous materials of all sorts, they were 1% high and 2% for 50 bond lengths, and 1% high and 13% for 53 coordination numbers. No formation energy or thermal conductivity was compared.", "properties": {"density": {"bar": "met", "least_change_taken_as_resolved": "12%"}, "Young's modulus": {"bar": "missed, with an error in a change of 21% (23% among films), against a bar of 11% and 64% for predicting no change", "least_change_taken_as_resolved": "26%"}, "refractive index": {"bar": "missed, with an error in a change of 4.1% among films, against a bar of 3.5% and 19% for predicting no change", "least_change_taken_as_resolved": "7%"}, "dielectric constant κ": {"bar": "missed, with an error in a change of 37% (45% among films), against a bar of 15% and 90% for predicting no change", "least_change_taken_as_resolved": "45%"}, "Tauc gap": {"bar": "missed, with an error in a change of 23%, against a bar of 9% and 39% for predicting no change", "least_change_taken_as_resolved": "26%"}, "mean bond length": {"bar": "missed, with an error in a change of 2.7% among films, against a bar of 2% and 22% for predicting no change", "least_change_taken_as_resolved": "4%"}, "mean coordination number": {"bar": "missed, with an error in a change of 13% (15% among films), against a bar of 10% and 69% for predicting no change", "least_change_taken_as_resolved": "17%"}}}, "atoms_in_the_cell": {"Al": 12, "Ba": 13, "Mg": 6, "O": 61, "Si": 12}, "density_g_per_cm3": 3.705, "youngs_modulus_gpa": 70.157, "mean_coordination": 5.093, "mean_bond_length_angstrom": 2.222, "formation_energy_ev_per_atom": -3.155, "static_dielectric_constant": 9.653, "refractive_index": 1.657, "tauc_gap_ev": 5.376, "bulk_modulus_gpa": 56.019, "shear_modulus_gpa": 27.166, "electronic_dielectric_constant": 2.693, "hse06_gap_between_levels_at_gamma_ev": 4.294, "failures": [], "structure_from_the_learned_potential": {"cubic_cell_side_angstrom": 11.73, "positions_angstrom": {"Al": [[4.226, 9.146, 7.876], [10.481, 1.995, 2.365], [6.239, 1.975, 8.245], [5.512, 4.931, 2.324], [9.329, 3.396, 4.759], [5.925, 5.369, 5.203], [1.923, 11.226, 6.99], [11.571, 6.355, 10.149], [3.412, 10.033, 4.63], [8.39, 9.473, 0.32], [9.004, 8.888, 5.67], [2.855, 6.059, 9.102]], "Ba": [[5.822, 10.93, 1.875], [8.443, 5.85, 7.687], [9.76, 1.226, 10.735], [2.055, 7.088, 5.837], [8.804, 5.867, 0.301], [1.18, 2.86, 8.724], [4.495, 2.32, 11.245], [11.204, 0.292, 5.344], [7.56, 10.611, 8.633], [7.021, 0.39, 4.842], [0.585, 7.551, 2.28], [5.22, 7.677, 10.863], [3.895, 2.141, 4.697]], "Mg": [[7.089, 7.854, 2.454], [3.973, 11.236, 9.866], [1.793, 8.814, 9.309], [11.661, 4.387, 3.587], [3.973, 7.675, 2.451], [3.912, 1.056, 7.85]], "O": [[5.494, 3.376, 8.996], [9.597, 0.476, 3.115], [10.476, 9.775, 9.384], [6.167, 8.945, 3.848], [0.389, 8.084, 10.592], [6.404, 1.635, 2.196], [9.875, 8.556, 0.036], [5.599, 6.648, 2.194], [4.337, 11.398, 4.046], [11.115, 10.201, 2.413], [5.114, 4.443, 3.969], [0.979, 5.869, 4.02], [2.719, 6.538, 1.391], [7.239, 8.203, 0.512], [11.612, 0.902, 1.468], [3.256, 7.733, 8.518], [8.168, 10.829, 11.036], [5.492, 1.584, 6.672], [4.655, 9.345, 6.102], [3.684, 5.016, 7.978], [0.289, 11.078, 7.664], [8.902, 0.791, 6.427], [8.422, 10.038, 2.006], [9.881, 4.962, 4.154], [11.473, 10.62, 11.533], [9.892, 9.599, 6.966], [2.999, 8.51, 3.871], [2.334, 1.18, 6.653], [8.973, 2.47, 1.476], [5.277, 6.972, 5.525], [3.998, 9.163, 1.187], [7.939, 2.787, 3.92], [6.007, 4.559, 6.744], [5.558, 0.625, 9.142], [1.765, 10.593, 1.419], [4.299, 4.405, 1.151], [9.601, 7.291, 5.36], [7.974, 2.059, 8.521], [9.195, 3.414, 6.503], [11.555, 5.647, 0.116], [4.005, 11.564, 0.181], [1.909, 4.082, 0.368], [11.436, 3.591, 1.814], [7.039, 4.197, 1.772], [2.964, 1.314, 9.527], [9.339, 10.04, 4.418], [1.915, 10.398, 5.471], [1.148, 5.762, 9.141], [7.298, 8.783, 6.194], [3.141, 10.546, 8.061], [7.581, 5.761, 4.837], [9.925, 6.22, 9.655], [0.551, 8.517, 7.807], [10.569, 1.884, 8.223], [2.701, 9.783, 10.69], [6.099, 5.97, 8.975], [10.795, 2.588, 4.091], [11.443, 3.143, 10.904], [8.837, 7.008, 2.794], [3.456, 5.697, 10.72], [5.398, 9.478, 9.071]], "Si": [[7.567, 2.742, 2.308], [5.892, 8.453, 5.363], [0.234, 11.088, 1.291], [9.199, 2.037, 7.424], [3.058, 5.25, 0.517], [9.584, 10.614, 2.936], [10.977, 9.218, 10.822], [11.201, 9.682, 7.894], [3.074, 10.252, 0.453], [8.965, 6.3, 4.227], [5.31, 4.797, 8.198], [0.26, 4.063, 0.348]]}}, "structure_relaxed_by_dft": {"cubic_cell_side_angstrom": 11.693, "positions_angstrom": {"Al": [[4.212, 9.098, 7.847], [10.45, 1.995, 2.355], [6.239, 1.985, 8.194], [5.478, 4.899, 2.34], [9.325, 3.376, 4.762], [5.914, 5.346, 5.203], [1.915, 11.209, 6.986], [11.551, 6.344, 10.121], [3.386, 10.013, 4.608], [8.366, 9.403, 0.309], [8.95, 8.876, 5.654], [2.862, 6.013, 9.065]], "Ba": [[5.84, 10.893, 1.844], [8.457, 5.865, 7.639], [9.745, 1.176, 10.697], [2.026, 7.112, 5.818], [8.743, 5.826, 0.255], [1.137, 2.86, 8.725], [4.496, 2.312, 11.211], [11.147, 0.243, 5.327], [7.531, 10.59, 8.591], [6.968, 0.413, 4.818], [0.528, 7.517, 2.227], [5.165, 7.672, 10.847], [3.809, 2.114, 4.588]], "Mg": [[7.067, 7.793, 2.445], [3.952, 11.195, 9.811], [1.811, 8.826, 9.241], [11.647, 4.365, 3.595], [3.929, 7.638, 2.446], [3.898, 1.176, 7.827]], "O": [[5.494, 3.368, 8.981], [9.553, 0.486, 3.08], [10.428, 9.746, 9.369], [6.168, 8.912, 3.836], [0.414, 8.064, 10.549], [6.383, 1.635, 2.191], [9.869, 8.512, 0.059], [5.557, 6.616, 2.203], [4.318, 11.366, 4.008], [11.087, 10.173, 2.421], [5.085, 4.407, 3.989], [1.006, 5.849, 3.996], [2.687, 6.526, 1.343], [7.219, 8.132, 0.501], [11.615, 0.916, 1.487], [3.254, 7.683, 8.488], [8.118, 10.765, 11.0], [5.469, 1.628, 6.623], [4.617, 9.325, 6.073], [3.709, 4.994, 7.932], [0.283, 11.042, 7.656], [8.855, 0.805, 6.387], [8.402, 9.992, 1.98], [9.873, 4.945, 4.165], [11.453, 10.587, 11.512], [9.841, 9.592, 6.943], [2.97, 8.487, 3.864], [2.325, 1.196, 6.639], [8.952, 2.476, 1.456], [5.248, 6.945, 5.531], [4.016, 9.141, 1.209], [7.94, 2.788, 3.907], [6.077, 4.574, 6.755], [5.524, 0.638, 9.078], [1.785, 10.57, 1.442], [4.255, 4.359, 1.192], [9.564, 7.289, 5.328], [7.962, 2.051, 8.511], [9.204, 3.421, 6.506], [11.52, 5.642, 0.126], [4.006, 11.533, 0.175], [1.889, 4.042, 0.358], [11.404, 3.581, 1.823], [7.008, 4.195, 1.767], [2.935, 1.31, 9.504], [9.291, 10.022, 4.404], [1.895, 10.397, 5.452], [1.154, 5.716, 9.121], [7.256, 8.77, 6.199], [3.053, 10.427, 8.065], [7.543, 5.77, 4.771], [9.902, 6.22, 9.631], [0.514, 8.464, 7.783], [10.55, 1.834, 8.204], [2.697, 9.728, 10.679], [6.112, 5.967, 8.994], [10.789, 2.565, 4.088], [11.363, 3.139, 10.874], [8.852, 6.976, 2.746], [3.474, 5.617, 10.673], [5.372, 9.468, 9.046]], "Si": [[7.552, 2.743, 2.298], [5.863, 8.429, 5.349], [0.255, 11.06, 1.305], [9.182, 2.03, 7.406], [3.042, 5.21, 0.512], [9.545, 10.584, 2.918], [10.957, 9.185, 10.798], [11.148, 9.653, 7.876], [3.084, 10.22, 0.466], [8.951, 6.282, 4.192], [5.334, 4.798, 8.193], [0.242, 4.052, 0.351]]}}, "run_times": ["melt and quench on the learned potential PET-MAD-S 1.6 (with VASP's single points, to correct its pressure), 6 runs (95 to 104 atoms): 3,481 to 4,242 s each on 4 vCPUs (Intel Xeon).", "r²SCAN+rVV10 relaxation in VASP, 6 runs (95 to 104 atoms): 239 to 1,730 s each on 16 vCPUs (AMD EPYC, Intel Xeon).", "r²SCAN response to a field in VASP, 4 runs (95 to 104 atoms): 1,079 to 1,540 s each on 16 vCPUs (AMD EPYC, Intel Xeon).", "r²SCAN+rVV10 force constants in VASP, 4 runs (95 to 104 atoms): 404 to 666 s each on 16 vCPUs (AMD EPYC, Intel Xeon).", "r²SCAN+rVV10 elastic constants in VASP, 6 runs (95 to 104 atoms): 720 to 1,148 s each on 16 vCPUs (AMD EPYC, Intel Xeon).", "HSE06 levels in VASP, 4 runs (95 to 104 atoms): 168 to 342 s each on 16 vCPUs (AMD EPYC, Intel Xeon).", "r²SCAN optical spectrum in VASP, 4 runs (95 to 104 atoms): 546 to 801 s each on 16 vCPUs (AMD EPYC, Intel Xeon)."]}